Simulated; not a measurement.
{"formula": "Cu2B2SeS3", "space_group": "C2", "property": "lattice thermal conductivity", "of": {"temperature_K": 600}, "method": {"name": "the phonons' Boltzmann equation with three-phonon, four-phonon and isotope scattering, and wave-like tunnelling between branches, on forces from r²SCAN", "program": "The DFT code, phono3py 4.13 and FourPhonon 1.3, with our own scripts for the force constants", "known_error": "In our test of r²SCAN near 300 K on 44 crystals that are bonded in three dimensions, it lay typically 13% above single crystals' measured values and 50% above polycrystals', and one in ten was off by a factor of 2."}, "notes": ["Se and S are ordered here on sites with like surroundings, over which a real sample may mix them at random. The conductivity is the ordered model's. Scattering by disorder is left out, so the disordered alloy's may be several times lower, above all where it mixes unlike masses.", "The conductivity is a mean over directions, for the perfect lattice as it is at 0 K, whether or not that survives to this temperature.", "The force constants were fitted to the forces in 178 randomly displaced supercells, with Born charges found by perturbation theory with r²SCAN.", "The strongest bonds set the cubic forces' share, which says little of a loosely held atom.", "The carriers' medians are weighted by the heat that each mode carries, and that of the free path needn't be the product of the other two. These medians follow whichever modes still carry the heat, so more scattering can raise them.", "Branches are counted from the lowest at each wavevector.", "The phonons' mesh has 1,430 wavevectors, and a listed mode's share of the heat is that of all its equivalent wavevectors together. The modes nearest Γ also stand for the longer waves that the mesh misses, so their shares, and those of the lowest frequencies, depend on the mesh.", "Tunnelling between branches is in the conductivity, and is left out of the shares of the heat and of the medians.", "The grains' walls are taken to scatter every phonon. The values by axis within one grain have the bulk crystal's tunnelling.", "An element's sites are numbered in the order in which the structure lists them.", "Wavevectors q are in the reciprocal axes of the conventional cell.", "The remaining notes are on the crystal's structure and ground state.", "r²SCAN puts Cu's and Ag's filled d levels too high, so such a compound's gap is typically 0.6 to 1.1 eV too narrow, and can close."], "values": {"conductivity_W_per_m_K": 4.1, "conductivity_by_axis_W_per_m_K": {"a": 4.4, "b": 3.6, "c": 4.3}, "principal_conductivities_W_per_m_K": [3.6, 4.2, 4.4], "isotopically_pure_conductivity_W_per_m_K": 4.1, "conductivity_in_100_nm_grains_W_per_m_K": 2.4, "conductivity_by_axis_within_one_100_nm_grain_W_per_m_K": {"a": 2.6, "b": 2.3, "c": 2.5}, "frequency_below_which_heat_is_carried_in_100_nm_grains_cm-1": {"50%": 60, "90%": 213}, "percent_of_heat_by_the_lowest_three_branches_in_100_nm_grains": 84, "lattice_thermal_diffusivity_mm2_per_s": 1.5, "isochoric_heat_capacity_MJ_per_m3_K": 2.64, "heat_carriers": {"median_free_path_nm": 75, "median_speed_km_per_s": 3.5, "median_lifetime_ps": 17, "percent_of_heat_capacity_that_carries_half_the_heat": 0.26}, "frequency_below_which_heat_is_carried_cm-1": {"50%": 48, "90%": 98}, "percent_of_heat_by_frequency_cm-1": {"0 to 25": 8, "25 to 50": 43, "50 to 75": 29, "75 to 100": 10, "100 to 125": 3, "125 to 150": 0, "150 to 175": 0, "175 to 200": 0, "200 to 225": 0, "225 to 250": 1, "over 250": 5}, "percent_of_heat_by_branch": {"1": 38, "2": 28, "3": 25, "4": 1, "5": 1, "6": 1, "7 to 24": 7}, "modes_that_carry_the_most_heat": [{"branch": 3, "at": "q = (1/5, 0, 0)", "equivalent_wavevectors": 2, "frequency_cm-1": 43, "speed_km_per_s": 5.6, "lifetime_ps": 53, "percent_of_heat": 4.3}, {"branch": 3, "at": "q = (0, 1/13, 0)", "equivalent_wavevectors": 2, "frequency_cm-1": 32, "speed_km_per_s": 6.0, "lifetime_ps": 51, "percent_of_heat": 3.5}, {"branch": 1, "at": "q = (0, 0, 1/11)", "equivalent_wavevectors": 2, "frequency_cm-1": 22, "speed_km_per_s": 3.9, "lifetime_ps": 86, "percent_of_heat": 3.3}, {"branch": 3, "at": "q = (0, 0, 1/11)", "equivalent_wavevectors": 2, "frequency_cm-1": 45, "speed_km_per_s": 6.4, "lifetime_ps": 31, "percent_of_heat": 3.2}, {"branch": 1, "at": "q = (1/5, 0, −1/11)", "equivalent_wavevectors": 2, "frequency_cm-1": 22, "speed_km_per_s": 3.5, "lifetime_ps": 79, "percent_of_heat": 2.5}, {"branch": 1, "at": "q = (1/5, 1/13, 0)", "equivalent_wavevectors": 4, "frequency_cm-1": 27, "speed_km_per_s": 3.2, "lifetime_ps": 59, "percent_of_heat": 2.5}, {"branch": 3, "at": "q = (1/5, 0, −1/11)", "equivalent_wavevectors": 2, "frequency_cm-1": 48, "speed_km_per_s": 6.2, "lifetime_ps": 23, "percent_of_heat": 2.3}, {"branch": 3, "at": "q = (1/5, 1/13, 0)", "equivalent_wavevectors": 4, "frequency_cm-1": 56, "speed_km_per_s": 5.7, "lifetime_ps": 17, "percent_of_heat": 2.3}], "heat_capacity_weighted_anharmonic_linewidth_percent_of_frequency": 3.6, "cubic_forces_at_classical_thermal_displacements_percent_of_harmonic": 22, "four_phonon_percent_of_heat_carrying_phonons_scattering": 12, "tunnelling_percent_of_conductivity": 7}, "structure": {"cell": {"a": 10.436, "b": 5.014, "c": 5.116, "beta": 118.37}, "sites": [["Cu", "4c", 0.1335, 0, 0.8728], ["B", "4c", 0.1283, 0.5226, 0.3879], ["Se", "2a", 0, 0.3104, 0], ["S", "2b", 0, 0.7168, 0.5], ["S", "4c", 0.2499, 0.7674, 0.3059]], "relaxed_in": "r²SCAN", "starting_structure": "a calculated one from the Open Quantum Materials Database"}, "ground_state": {"method": "r²SCAN", "program": "dft", "energy_above_hull_meV_per_atom": 21, "magnetic_order": "none"}, "notes_on_the_results": {"notes": ["The direction of the lowest principal value lies along b.", "The conductivity would be 14% higher without four-phonon scattering, and unchanged in the relaxation-time approximation.", "Our own correction for the longest sound waves, which phono3py's mesh samples poorly, gives 17% of the conductivity.", "Tunnelling isn't calculated again for the mean values without four-phonon scattering, with one isotope of each element and in grains, but is held at 0.28 W/(m K).", "By the fitted force constants, the lowest optical mode at Γ is 90 cm⁻¹, with 76% of its kinetic energy on Cu, 13% on S and 10% on Se; and the lowest mode of the waves that double the cell, at q = (1, 0, 1/2), is 77 cm⁻¹, with 54% of its kinetic energy on Cu, 29% on Se and 14% on S (13% on S2).", "A separate calculation of its harmonic spectrum, by frozen waves, found no imaginary mode at its own wavevectors."]}, "run_times": {"this_property": ["Drawing of randomly displaced supercells: 2 s on 4 vCPUs (AMD EPYC).", "r²SCAN single point, 62 runs (40 atoms): from 7 s (12 k-points) to 19 s (16 k-points) on 16 vCPUs (AMD EPYC), summing to 11 min.", "r²SCAN single point, 120 runs: from 12 s (24 atoms, 16 k-points) to 30 s (40 atoms, 9 k-points) on 4 vCPUs (AMD EPYC), summing to 41 min.", "r²SCAN DFPT permittivity and Born charges with their ground state (8 atoms, 128 k-points, further k-points of its own for the field's response): 28 s on 4 vCPUs (AMD EPYC 9R45).", "phono3py and FourPhonon, phonon Boltzmann transport with three-phonon scattering and randomly sampled four-phonon processes, after a fit of force constants to given forces (8 atoms, 1,430 three-phonon q-points): 5.6 min on 16 vCPUs (AMD EPYC).", "Together these used 7.4 vCPU-hours."]}}